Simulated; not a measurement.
{"material": "amorphous SiO₂/largely crystalline HfO₂ with an oxide layer of 75% U and 25% Yb", "family": "dipole layers between amorphous silica and largely crystalline hafnia", "design": {"dopant": "U", "codopant": "Yb", "share": 25}, "added_cations_1e14_per_cm2": {"U": 5.44, "Yb": 1.81}, "method": "Learned potentials made this structure. NEP89 quenched the two films, and PET-MAD relaxed them, and then, with every mass set to 25 u, melted the middle of the stack at 5000 K, held it at 3200 K for 4.5 ps, cooled it to 1400 K in 9 ps and then to 100 K, and relaxed it. r²SCAN in VASP at 420 eV (PAW, Γ point, dipole correction) then relaxed it for up to 12 steps, towards 0.12 eV/Å. Atoms tagged 0 stayed where the potentials put them, and those tagged 2 moved as one body. A threshold shift is the vacuum step of a blank, which is the same stack with a layer of HfO₂, less this stack's. The learned potential is poor for open 4f shells, so it melted Lu in place of Yb, and only the DFT relaxation tells the two apart. There Yb is trivalent, with its 4f electrons held in the core, so their levels are left out of the gap. Our DFT code has no PAW file of Eu, Gd or Yb with 4f in the core, so VASP calculated these cells. The undoped ones are our DFT code's.", "check_against_measurements": "This method missed its check: for six elements, differences between mean shifts were 0.32 V off, where 0.25 was allowed and predicting no change gives 0.44. That supports a large change's direction, and not its size. The other quantities are unchecked. No measured shift was compared for U. No measured shift was compared for Yb.", "limits": "There is no silicon channel, gate metal or fixed charge, and the layer was put at the interface by hand. The potentials have no explicit long-range electrostatics. PET-MAD's energies favour large dipoles more than r²SCAN's do, so it probably exaggerates differences between layers. The slab's free faces can set its gap. The melt's height is fixed by an assumed volume for each oxide, which the added thickness mostly repeats.", "note": "This is one small glass. Its step scatters from glass to glass by 0.6 to 1.2 V, depending on the layer, so only the mean of many is a prediction. A state's shares are of its weight inside VASP's PAW spheres, and another division would give other shares.", "zero_of_the_shifts": "The blank only adds HfO₂ to HfO₂, which should shift nothing, yet its vacuum step lies 0.26 ± 0.05 V from that of the stack with no layer, for an unknown cause. So the zero of these shifts is unsure by about that much, and those from the blank were mostly more negative than the measured ones. This layer's mean shift is negative from the blank and positive from the stack with no layer, so the calculation doesn't show which way it moves a threshold.", "threshold_shift_of_all_cells_V": {"mean": -0.079, "standard_error": 0.065, "cells": 127, "mean_from_the_stack_with_no_layer": 0.186}, "r2SCAN": {"vacuum_step_hafnia_less_silica_eV": -1.952, "slab_gap_eV": 1.019, "highest_filled_state_shares": {"O": 0.56, "Si": 0.0, "Hf": 0.0, "Yb": 0.0, "U": 0.43}, "lowest_empty_state_shares": {"O": 0.01, "Si": 0.0, "Hf": 0.01, "Yb": 0.0, "U": 0.99}, "threshold_shift_V": 0.685, "largest_force_left_eV_per_angstrom": 0.144, "dopants": {"U": {"effective_coordination_number": 4.25, "oxygen_bond_angstrom": 1.995, "share_of_its_oxygens_on_Si": 0.22, "share_of_its_oxygens_on_Hf": 0.44}, "Yb": {"effective_coordination_number": 4.88, "oxygen_bond_angstrom": 2.186, "share_of_its_oxygens_on_Si": 0.18, "share_of_its_oxygens_on_Hf": 0.64}}, "Si_O_Si_bridges": 42, "oxygens_on_one_Si": 12, "O_O_bonds": 0}, "structure_from_the_learned_potentials": {"cell_angstrom": [10.5, 10.5, 30.0], "elements": "O O Si O O O O O O Si Si O Si Si Si O O O Si O O O Si O O O Si Si O O Si O O O Si O Si O O Si O O O O O Si O Si O Si Si O O Si Si Si O O O O O Si O O O O Si Si O O O O Hf O O Hf Hf O O Hf O O O Hf O O O O O O O O O Hf O O O Hf Hf O O Hf O Hf O O Hf O Hf O Hf O O O Hf O Hf Hf O O O O O Hf Hf O Hf Hf Hf Hf O O O O O O Hf O O O O Hf O O O O Yb Yb O O U O O O O O U O O O O O O O U O O U O U O O U", "tags": "01111011100000101111101111100001011011100010001001100011011011101101010121122121111122211211222211222111122221212111122222112112111111221122222211111111111111111111111111111", "positions_angstrom": [[4.499, 5.243, 7.944], [1.833, 2.571, 9.752], [6.149, 3.236, 13.313], [7.31, 5.524, 15.673], [1.756, 8.102, 10.242], [5.368, 9.921, 7.774], [4.795, 3.784, 14.064], [8.942, 0.336, 10.298], [0.205, 6.088, 9.963], [0.792, 3.009, 8.595], [7.914, 2.068, 6.32], [8.447, 5.785, 8.454], [2.76, 0.124, 5.58], [0.438, 2.083, 5.81], [9.133, 6.517, 9.785], [2.792, 8.955, 5.167], [9.171, 0.631, 13.83], [8.975, 8.156, 9.916], [1.691, 6.495, 10.589], [8.215, 5.936, 10.994], [1.824, 0.255, 11.187], [0.823, 3.657, 5.425], [3.771, 8.483, 13.327], [5.946, 1.12, 9.764], [5.284, 9.089, 13.68], [6.568, 4.584, 12.49], [8.306, 1.686, 18.625], [3.788, 9.513, 7.968], [1.086, 4.467, 7.876], [6.609, 2.054, 5.315], [2.963, 7.455, 5.997], [3.856, 6.91, 13.646], [4.731, 3.863, 5.69], [7.296, 2.832, 14.351], [4.508, 5.116, 9.583], [4.02, 1.155, 5.162], [1.543, 1.883, 11.226], [1.753, 6.295, 12.175], [10.336, 8.301, 14.743], [8.201, 5.135, 6.997], [9.337, 1.757, 5.567], [6.716, 5.608, 6.428], [10.137, 9.214, 12.109], [8.079, 3.522, 7.024], [2.84, 0.066, 7.199], [6.01, 0.874, 8.19], [5.608, 6.06, 10.363], [5.057, 2.26, 5.848], [9.622, 5.495, 6.226], [9.194, 1.953, 10.461], [6.126, 2.463, 10.64], [3.342, 8.028, 7.474], [1.396, 0.926, 5.12], [5.08, 5.308, 6.415], [2.608, 9.399, 10.714], [6.716, 5.886, 11.547], [7.493, 1.018, 7.511], [1.857, 2.124, 16.612], [2.483, 2.64, 12.294], [1.676, 6.366, 6.014], [5.138, 3.63, 10.015], [6.733, 8.555, 13.118], [9.799, 2.842, 9.232], [4.261, 6.503, 5.617], [3.528, 9.826, 9.491], [2.99, 5.617, 9.992], [0.707, 5.04, 6.364], [8.927, 9.368, 11.056], [0.707, 1.94, 7.392], [7.756, 2.7, 10.7], [5.08, 1.998, 7.461], [3.682, 8.89, 11.78], [9.034, 4.76, 23.341], [4.663, 2.229, 20.339], [8.98, 5.059, 21.236], [3.783, 2.173, 24.447], [7.283, 2.174, 24.449], [4.824, 10.192, 16.499], [5.532, 6.122, 24.822], [5.046, 5.991, 17.852], [7.609, 8.362, 14.474], [4.519, 4.82, 16.492], [5.525, 10.219, 21.27], [3.569, 0.47, 20.631], [0.279, 8.897, 23.065], [9.035, 3.318, 24.871], [3.782, 8.896, 23.062], [3.041, 0.5, 18.647], [1.707, 10.029, 21.304], [3.786, 6.174, 22.863], [9.477, 3.262, 16.472], [5.353, 7.51, 16.495], [7.277, 8.895, 23.064], [9.027, 10.009, 23.348], [7.28, 6.176, 22.863], [9.028, 0.874, 24.821], [1.475, 7.177, 20.452], [0.094, 8.647, 20.668], [5.53, 10.012, 23.351], [7.287, 3.646, 23.055], [2.031, 3.315, 24.865], [0.024, 1.199, 20.774], [6.15, 4.453, 21.165], [8.559, 1.668, 15.384], [9.046, 2.396, 21.27], [0.283, 6.176, 22.862], [5.535, 4.762, 23.34], [5.531, 0.877, 24.828], [0.279, 7.419, 24.451], [9.224, 10.08, 21.294], [3.781, 7.42, 24.451], [8.154, 7.926, 17.114], [9.026, 8.564, 24.876], [6.953, 5.792, 18.573], [0.868, 3.851, 16.808], [2.278, 6.634, 15.611], [7.326, 6.029, 20.62], [0.281, 2.173, 24.445], [2.03, 6.12, 24.818], [3.785, 3.644, 23.053], [2.031, 0.874, 24.818], [0.278, 0.925, 22.862], [1.264, 1.176, 13.983], [7.073, 2.579, 20.958], [7.277, 7.42, 24.452], [3.492, 7.222, 18.431], [1.072, 0.446, 17.58], [2.03, 10.007, 23.346], [6.997, 9.285, 20.284], [3.65, 7.067, 20.565], [0.305, 9.861, 19.183], [5.784, 7.435, 20.688], [7.516, 0.767, 19.77], [6.162, 9.207, 18.506], [3.788, 0.925, 22.864], [2.03, 8.563, 24.874], [3.13, 3.551, 19.964], [6.927, 0.226, 15.18], [7.278, 0.926, 22.865], [0.283, 3.645, 23.051], [5.528, 8.567, 24.88], [2.034, 4.759, 23.34], [9.031, 6.122, 24.82], [5.533, 3.32, 24.866], [7.871, 1.038, 17.23], [10.215, 0.362, 16.141], [5.233, 5.852, 14.722], [0.392, 5.294, 20.356], [4.031, 1.131, 14.361], [1.754, 4.047, 14.843], [2.932, 2.518, 14.399], [9.96, 1.711, 18.783], [6.433, 7.005, 12.692], [5.723, 2.155, 12.182], [8.6, 7.789, 20.38], [2.347, 8.989, 13.969], [8.572, 5.562, 17.03], [2.053, 9.377, 16.885], [1.917, 1.999, 20.583], [3.701, 8.986, 20.019], [7.483, 9.275, 11.885], [10.433, 2.066, 11.546], [4.188, 5.278, 19.634], [7.636, 3.107, 19.064], [0.356, 9.971, 14.057], [1.589, 4.146, 18.683], [10.451, 5.623, 16.155], [7.076, 9.249, 16.302], [2.194, 4.688, 21.271], [3.91, 9.161, 17.745], [10.11, 5.899, 13.466], [9.661, 5.561, 18.567], [1.138, 6.385, 14.242]]}, "structure_after_r2SCAN": {"cell_angstrom": [10.5, 10.5, 30.0], "elements": "O O Si O O O O O O Si Si O Si Si Si O O O Si O O O Si O O O Si Si O O Si O O O Si O Si O O Si O O O O O Si O Si O Si Si O O Si Si Si O O O O O Si O O O O Si Si O O O O Hf O O Hf Hf O O Hf O O O Hf O O O O O O O O O Hf O O O Hf Hf O O Hf O Hf O O Hf O Hf O Hf O O O Hf O Hf Hf O O O O O Hf Hf O Hf Hf Hf Hf O O O O O O Hf O O O O Hf O O O O Yb Yb O O U O O O O O U O O O O O O O U O O U O U O O U", "tags": "01111011100000101111101111100001011011100010001001100011011011101101010121122121111122211211222211222111122221212111122222112112111111221122222211111111111111111111111111111", "positions_angstrom": [[4.499, 5.243, 7.944], [1.811, 2.566, 9.772], [5.982, 3.236, 13.315], [7.104, 5.541, 15.685], [1.655, 8.087, 10.2], [5.368, 9.921, 7.774], [4.596, 3.756, 14.035], [8.826, 0.342, 10.288], [0.105, 6.069, 10.021], [0.792, 3.009, 8.595], [7.914, 2.068, 6.32], [8.447, 5.785, 8.454], [2.76, 0.124, 5.58], [0.438, 2.083, 5.81], [9.041, 6.498, 9.821], [2.792, 8.955, 5.167], [9.066, 0.753, 13.804], [8.847, 8.139, 9.978], [1.604, 6.486, 10.601], [8.083, 5.906, 11.005], [1.769, 0.233, 11.18], [0.823, 3.657, 5.425], [3.59, 8.513, 13.372], [5.916, 1.116, 9.764], [5.107, 9.154, 13.679], [6.385, 4.655, 12.589], [7.963, 1.698, 18.656], [3.788, 9.513, 7.968], [1.086, 4.467, 7.876], [6.609, 2.054, 5.315], [2.963, 7.455, 5.997], [3.686, 6.972, 13.82], [4.731, 3.863, 5.69], [7.085, 2.838, 14.398], [4.416, 5.106, 9.57], [4.02, 1.155, 5.162], [1.472, 1.854, 11.219], [1.664, 6.341, 12.2], [10.174, 8.308, 14.754], [8.201, 5.135, 6.997], [9.337, 1.757, 5.567], [6.716, 5.608, 6.428], [9.987, 9.262, 12.14], [8.079, 3.522, 7.024], [2.84, 0.066, 7.199], [6.01, 0.874, 8.19], [5.493, 6.053, 10.365], [5.057, 2.26, 5.848], [9.622, 5.495, 6.226], [9.13, 1.959, 10.436], [6.071, 2.474, 10.618], [3.342, 8.028, 7.474], [1.396, 0.926, 5.12], [5.08, 5.308, 6.415], [2.532, 9.364, 10.689], [6.583, 5.903, 11.554], [7.493, 1.018, 7.511], [1.548, 2.165, 16.726], [2.356, 2.614, 12.347], [1.676, 6.366, 6.014], [5.059, 3.625, 10.018], [6.544, 8.586, 13.116], [9.781, 2.825, 9.218], [4.261, 6.503, 5.617], [3.504, 9.786, 9.502], [2.894, 5.587, 9.997], [0.707, 5.04, 6.364], [8.781, 9.388, 11.062], [0.707, 1.94, 7.392], [7.7, 2.73, 10.686], [5.08, 1.998, 7.461], [3.533, 8.791, 11.796], [8.679, 4.794, 23.365], [4.282, 2.272, 20.386], [8.598, 5.075, 21.275], [3.428, 2.207, 24.47], [6.928, 2.208, 24.472], [4.664, 10.15, 16.458], [5.177, 6.156, 24.845], [4.718, 6.014, 17.838], [7.33, 8.279, 14.521], [4.284, 4.867, 16.436], [5.166, 10.242, 21.309], [3.241, 0.531, 20.709], [-0.076, 8.93, 23.089], [8.68, 3.351, 24.894], [3.427, 8.929, 23.086], [2.792, 0.563, 18.673], [1.362, 10.073, 21.336], [3.431, 6.208, 22.886], [9.24, 3.275, 16.514], [5.167, 7.551, 16.542], [6.922, 8.928, 23.087], [8.672, 10.042, 23.372], [6.925, 6.209, 22.886], [8.673, 0.908, 24.844], [1.145, 7.212, 20.505], [-0.227, 8.687, 20.692], [5.175, 10.046, 23.375], [6.932, 3.679, 23.078], [1.676, 3.349, 24.888], [-0.294, 1.232, 20.814], [5.807, 4.497, 21.192], [8.341, 1.677, 15.418], [8.734, 2.426, 21.316], [-0.072, 6.21, 22.885], [5.18, 4.796, 23.363], [5.176, 0.911, 24.851], [-0.076, 7.453, 24.475], [8.898, 10.114, 21.316], [3.426, 7.454, 24.475], [7.936, 7.931, 17.136], [8.672, 8.597, 24.899], [6.608, 5.83, 18.596], [0.602, 3.904, 16.807], [1.949, 6.716, 15.741], [6.968, 6.085, 20.651], [-0.074, 2.206, 24.469], [1.675, 6.154, 24.841], [3.43, 3.678, 23.076], [1.676, 0.907, 24.842], [-0.076, 0.959, 22.885], [1.142, 1.25, 14.139], [6.788, 2.652, 21.0], [6.922, 7.453, 24.476], [3.22, 7.281, 18.44], [0.738, 0.49, 17.611], [1.675, 10.041, 23.37], [6.676, 9.344, 20.363], [3.313, 7.085, 20.538], [0.026, 9.869, 19.207], [5.412, 7.454, 20.727], [7.158, 0.802, 19.812], [5.809, 9.248, 18.576], [3.433, 0.959, 22.888], [1.675, 8.596, 24.898], [2.77, 3.596, 19.982], [6.876, 0.189, 15.112], [6.923, 0.959, 22.888], [-0.072, 3.679, 23.074], [5.173, 8.6, 24.904], [1.679, 4.793, 23.363], [8.676, 6.156, 24.843], [5.178, 3.353, 24.89], [7.565, 1.067, 17.243], [9.944, 0.332, 16.142], [5.12, 5.806, 14.659], [0.036, 5.324, 20.436], [3.859, 1.161, 14.386], [1.525, 4.113, 14.922], [2.733, 2.556, 14.436], [9.617, 1.678, 18.837], [6.228, 7.066, 12.63], [5.653, 2.167, 12.158], [8.217, 7.841, 20.446], [2.159, 9.072, 13.953], [8.293, 5.666, 17.113], [1.831, 9.479, 16.928], [1.582, 2.025, 20.596], [3.353, 9.043, 20.033], [7.367, 9.32, 11.94], [10.367, 2.03, 11.529], [3.846, 5.295, 19.613], [7.33, 3.139, 19.101], [0.153, 10.01, 14.045], [1.225, 4.198, 18.722], [10.115, 5.678, 16.209], [6.688, 9.204, 16.29], [1.862, 4.719, 21.302], [3.632, 9.281, 17.846], [9.937, 5.848, 13.445], [9.34, 5.746, 18.686], [0.934, 6.424, 14.256]]}, "run_times": ["melt and quench of 2 cells with the learned potential PET-MAD, 64 runs (173 atoms): 2,969 to 5,810 s each on 4 vCPUs (AMD EPYC, Intel Xeon).", "r²SCAN relaxation in VASP, 127 runs (173 atoms): 1,730 to 6,597 s each on 16 vCPUs (AMD EPYC, Intel Xeon).", "HSE06 single point in VASP, 4 runs (173 atoms): 1,782 to 3,195 s each on 16 vCPUs (AMD EPYC, Intel Xeon).", "r²SCAN relaxation in VASP, with no result as it passed its time limit: 24,004 s on 16 vCPUs (Intel Xeon)."]}